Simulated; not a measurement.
{"formula": "DyNiC2", "space_group": "Amm2", "property": "Bader charges", "method": {"name": "r²SCAN, with Bader's analysis of the density", "program": "our DFT code", "known_error": "In our tests on ten compounds of lanthanides with 4f in the core, our DFT code's charge on the lanthanide was 0.03 to 0.08 e higher than VASP's, and no other element's differed by more."}, "notes": ["A Bader charge is not an oxidation state: in a salt it's usually smaller, and in an alloy it also counts how the atoms share the space.", "Our own script averages the atoms' charges, and gives any maximum of the density on a bond between two like atoms of a non-metal or metalloid to those atoms.", "Electrons between the atoms, as in an electride, count as an atom's unless the density has a maximum there.", "The remaining notes are on the crystal's structure and ground state.", "Dy is calculated as trivalent, with its 4f electrons held in the core, so their moment and levels are left out. Its PAW file is pslibrary's, regenerated with an added f projector that was set by agreement with VASP."], "structure": {"cell": {"a": 3.591, "b": 4.477, "c": 5.975}, "sites": [["Dy", "2a", 0, 0, 0], ["Ni", "2b", 0.5, 0, 0.3904], ["C", "4e", 0.5, 0.1527, 0.6999]], "relaxed_in": "r²SCAN", "starting_structure": "a measured one from the Crystallography Open Database"}, "values": {"mean_charges_e": {"Dy": 1.78, "Ni": 0.11, "C": -0.95}, "mean_basin_volumes_Å3": {"Dy": 14.5, "Ni": 12.3, "C": 10.6}}, "ground_state": {"method": "r²SCAN", "program": "our DFT code", "energy_above_hull_meV_per_atom": 0, "magnetic_order_without_4f_moments": "none"}, "run_times": {"this_property": ["Our DFT code, r²SCAN single point with Bader charges (4 atoms, 4,500 k-points): 42 s on 4 vCPUs (AMD EPYC)."]}}